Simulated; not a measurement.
{"formula": "NbFeNiRh", "space_group": "Pmmm", "property": "optical response and colour of a metal", "method": {"name": "r²SCAN", "program": "dft", "known_error": "In our tests on 21 metals, its reflectance near 633 nm missed the measured one by 4 percentage points in the median, but by 19 to 28 in copper, TiN and AuAl₂, and in an earlier test by 38 in VN."}, "notes": ["The spectrum is that of independent particles, without local fields or spin–orbit coupling. The free electrons' damping isn't calculated, but taken as 0.1 eV. The transitions between bands are smeared by 0.1 eV, and their lifetimes, which would smooth peaks and dips, are left out.", "A reflectance is a flat surface's at normal incidence, and the colour is that of its mirror reflection in daylight. They and ε are means over polarisations. The film is free-standing and has that mean ε, and the sunlight is AM1.5G. The sphere is far smaller than the wavelength, and a value for a range is a mean over photon energy.", "These are the figures of the magnetic order that is given, and can change much with that order. The plasma energy and colour can be far off if the moments are false.", "The lowest plasmon is taken as the first energy at which ε₁ rises through zero with an ε₂ under 2, or under 5 if that zero is sharp. The strongest peak of energy loss can lie far higher. Over 8 eV ε₁ often grazes zero, so the plasmon can be many eV wide, and another zero could have counted. Its energy hasn't been tested against measurement.", "The remaining notes are on the crystal's structure and ground state.", "r²SCAN puts the magnetic metals Cr, Fe and Co too low in energy beside many of their compounds, so one that has been made can seem unstable, most of all where that element is among its competing phases.", "r²SCAN can give a metal moments that are too large, or that the real one lacks, and can choose the wrong order."], "values": {"unscreened_plasma_energy_of_free_electrons_eV": 4.11, "least_unscreened_plasma_energy_over_polarisations_eV": 4.06, "polarisation_of_plasmon_and_onset": "none, as they are those of the mean ε", "lowest_plasmon_eV": 9.44, "interband_onset_eV": null, "reflectance_percent": {"450 nm": 66, "550 nm": 64, "633 nm": 66, "650 nm": 65}, "permittivity_at_633_nm": {"ε1": 8.5, "ε2": 50}, "interband_ε2": {"0.5 eV": 37, "0.75 eV": 32, "1 eV": 25, "1.25 eV": 30, "1.5 eV": 39, "2 eV": 49, "3 eV": 25, "5 eV": 8.8}, "colour_CIELAB": {"L*": 84, "a*": 2, "b*": -1, "C*": 2}, "sunlight_absorbed_by_an_opaque_piece_percent": 38, "daylight_through_a_10_nm_film_percent": 9, "width_of_hyperbolic_range_eV": 0.0, "absorption_of_a_small_sphere_in_water_um2_per_um3": {"400 to 700 nm": 7.2, "700 to 1350 nm": 2.4}, "mean_interband_ε2_from_800_to_2500_nm": 32}, "structure": {"cell": {"a": 3.753, "b": 3.757, "c": 3.765}, "sites": [["Nb", "1a", 0, 0, 0], ["Fe", "1f", 0.5, 0.5, 0], ["Ni", "1g", 0, 0.5, 0.5], ["Rh", "1d", 0.5, 0, 0.5]], "relaxed_in": "r²SCAN", "starting_structure": "a calculated one from the Alexandria database"}, "ground_state": {"method": "r²SCAN", "program": "dft", "energy_above_hull_meV_per_atom": 42, "magnetic_order": "ferrimagnetic"}, "notes_on_the_results": {"notes": ["The mean ε₁ first rises through zero at 0.64 eV, but with an ε₂ of 42 that is too damped to count as a plasmon. The lowest zero that is sharp, or has little loss, is the plasmon at 9.44 eV.", "Up to 8 eV, the mean ε₂ of the transitions between bands has a local peak of 51 at 1.9 eV. It is already over 1 at 0.3 eV, the lowest energy that is looked at, so no onset is given. A clear window, in which it stays under 1 just above the plasmon, is looked for only where the plasmon lies under 5 eV.", "The absorption of a small sphere of it in water has no strong, clear peak between 0.5 and 5 eV, but rises to 51 μm² per μm³ by 5 eV. The sphere's plasmon needs ε₁ near −3.5 and a small ε₂.", "From 1.97 eV to 2.46 eV, ε₁ is negative for one polarisation and positive for another. But to count as hyperbolic it has to be larger in size than ε₂ in both, and no such range is 0.05 eV wide. Within that stretch it comes nearest at 2.08 eV, where ε is 4.9 + 51i along a, −2.4 + 39i along b and 5.7 + 46i along c."]}, "run_times": {"this_property": ["r²SCAN single point with independent-particle optics (4 atoms, 4,056 k-points, 2,028-point k-mesh for the optics, 72 bands, k·p interpolation between the k-points, spin-polarised): 50 s on 16 vCPUs (AMD EPYC)."]}}